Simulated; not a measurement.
{"formula": "Ga4SnS7", "space_group": "Pc", "property": "the gap in a hybrid made for molecules, with unscreened exchange at long range", "method": {"name": "a long-range corrected hybrid, starting from the crystal as relaxed in r²SCAN", "program": "dft", "settings": {"hybrid": "LC-wPBE"}, "run_in": "LC-ωPBE", "as_run": ["The DFT code calculated the crystal as relaxed in r²SCAN, with no atom moved, in LC-ωPBE, which has no exact exchange at short range and 100% at long range, on PBE."], "in_general": "CAM-B3LYP (Yanai et al., 2004) and LC-ωPBE (Vydrov and Scuseria, 2006) lack a crystal's screening. Spin–orbit coupling and zero-point motion are left out. Allowing for those, in our tests CAM-B3LYP's gaps were 1 to 3 eV too wide in semiconductors and main-group oxides, and LC-ωPBE's 4 to 5, reaching 5 and 7 with partly filled d shells. CAM-B3LYP was within about 1 eV in alkali halides and alkaline-earth fluorides. The DFT code gives the levels and the moments. Our own scripts find the band edges, taking levels between the k-mesh's points from a like hybrid of shorter range."}, "notes": ["The DFT code calculated the crystal as relaxed in r²SCAN, with no atom moved, in LC-ωPBE, which has no exact exchange at short range and 100% at long range, on PBE."], "values": {"band_gap_by_LC-ωPBE_in_eV": 8.06}, "structure": {"cell": {"a": 7.31, "b": 6.42, "c": 12.515, "beta": 106.36}, "sites": [["Ga", "2a", 0, 0.0605, 0], ["Ga", "2a", 0.2491, 0.4251, 0.508], ["Ga", "2a", 0.3703, 0.2469, 0.2424], ["Ga", "2a", 0.5044, 0.0726, 0.0022], ["Sn", "2a", 0.8489, 0.3677, 0.1984], ["S", "2a", 0.0916, 0.0642, 0.1915], ["S", "2a", 0.2163, 0.2435, 0.9294], ["S", "2a", 0.3629, 0.4198, 0.6924], ["S", "2a", 0.4771, 0.2628, 0.4367], ["S", "2a", 0.6029, 0.0608, 0.1935], ["S", "2a", 0.7325, 0.2586, 0.9565], ["S", "2a", 0.9626, 0.2702, 0.4358]], "relaxed_in": "r²SCAN", "starting_structure": "a measured one from the Crystallography Open Database"}, "notes_on_the_results": {"notes": ["Band gap (LC-ωPBE): 8.06 eV, indirect, from the zone-boundary point k = (0.5, 0, 0) to Γ. The least direct gap is 8.30 eV, at Γ. r²SCAN's own gap is 2.70 eV, and its least direct gap is 2.91 eV. Here k is in the reciprocal axes of the conventional cell."]}, "run_times": {"this_calculation": ["LC-ωPBE single point (24 atoms, 24 k-points): 1.8 min on 32 vCPUs (AMD EPYC).", "The DFT code, double-range-separated hybrid single point with band energies (24 atoms, 24 k-points, bands at 4 k-points): 3.2 min on 32 vCPUs (AMD EPYC).", "Together these used 2.7 vCPU-hours."]}}